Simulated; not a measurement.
{"material": "amorphous As₄₀Ge₂₅Se₃₅", "nominal_atomic_percent": {"As": 40.0, "Ge": 25.0, "Se": 35.0}, "how_its_cells_were_made": "A learned potential (a NEP) cooled 6 melts of about 100 atoms (starting temperature 1200 K) at 0.7 K/ps, under 0.3 GPa, and another, PET-MAD, annealed them. VASP, in r²SCAN+rVV10 without spin, then relaxed each glass's atoms and volume at 0 K. The melts were cooled under a load, which was chosen to bring six trial glasses near their measured densities. So fast a quench leaves more disorder than a real glass has, and the composition may really crystallise or unmix.", "cell": "Number 6 of 6. One cell's values scatter about the glass's.", "atoms_in_the_cell": {"As": 40, "Ge": 25, "Se": 35}, "structure": {"method": "A learned potential's quench, last relaxed in r²SCAN+rVV10 by our DFT code.", "cubic_cell_side_angstrom": 13.876, "positions_angstrom": {"As": [[9.45, 1.62, 9.78], [1.63, 3.19, 7.71], [10.86, 2.38, 7.83], [3.11, 9.07, 0.42], [3.09, 5.54, 11.02], [8.26, 8.79, 6.03], [1.73, 8.96, 9.41], [7.57, 0.55, 12.45], [7.1, 4.62, 10.2], [10.83, 4.64, 8.92], [9.93, 10.54, 6.72], [7.23, 8.84, 8.32], [2.5, 11.43, 11.96], [11.6, 8.87, 7.6], [9.48, 9.79, 2.75], [9.09, 1.16, 6.18], [5.14, 7.49, 8.21], [9.42, 3.84, 10.84], [13.11, 2.27, 4.44], [10.22, 7.32, 6.27], [1.04, 1.22, 13.82], [13.18, 9.43, 4.33], [3.46, 13.59, 3.66], [9.03, 5.75, 7.68], [3.16, 0.35, 9.89], [4.16, 9.38, 9.5], [4.52, 13.3, 7.99], [11.87, 8.45, 11.73], [2.72, 10.35, 2.51], [5.87, 6.83, 4.21], [2.04, 8.3, 5.83], [11.15, 8.8, 1.23], [4.1, 13.3, 11.98], [4.6, 6.58, 12.65], [6.72, 12.67, 8.9], [9.59, 11.84, 1.39], [12.95, 7.77, 2.54], [1.2, 12.97, 4.6], [3.49, 12.39, 1.48], [8.5, 7.18, 9.58]], "Ge": [[11.2, 12.06, 10.56], [1.77, 4.13, 12.52], [7.14, 1.23, 8.98], [6.31, 12.57, 11.36], [5.49, 11.91, 4.05], [7.21, 11.65, 0.84], [6.06, 4.68, 2.24], [1.5, 7.43, 11.31], [4.53, 8.06, 5.87], [0.48, 11.16, 2.98], [4.03, 5.53, 0.94], [9.25, 13.34, 3.39], [0.62, 3.97, 5.57], [10.0, 3.52, 1.28], [11.87, 5.71, 3.59], [1.53, 12.72, 0.05], [3.77, 11.01, 7.71], [4.17, 3.83, 4.96], [6.77, 5.39, 12.58], [10.42, 8.7, 9.74], [9.98, 0.02, 11.85], [9.85, 6.74, 0.87], [12.68, 1.16, 9.23], [13.35, 1.22, 11.85], [11.02, 10.59, 4.51]], "Se": [[9.39, 5.6, 3.02], [1.43, 12.52, 10.04], [1.7, 4.89, 0.87], [4.94, 2.65, 3.08], [6.77, 0.14, 0.79], [1.61, 7.09, 7.87], [12.67, 3.67, 2.5], [2.98, 2.11, 12.73], [6.09, 10.24, 2.41], [7.92, 7.35, 13.49], [9.19, 1.86, 3.88], [11.29, 1.3, 13.31], [5.41, 10.39, 6.03], [13.17, 6.81, 10.55], [7.28, 3.61, 0.21], [2.29, 5.26, 4.45], [7.03, 2.19, 6.84], [1.71, 10.61, 6.55], [11.41, 12.94, 4.35], [11.18, 5.15, 13.68], [9.28, 10.71, 10.34], [12.93, 10.63, 11.42], [5.75, 2.56, 10.38], [0.95, 8.35, 13.45], [13.34, 11.95, 0.99], [7.63, 12.62, 5.03], [0.86, 1.03, 3.16], [11.73, 12.93, 8.41], [6.01, 5.07, 5.83], [6.55, 10.59, 12.68], [12.62, 5.47, 5.88], [3.78, 7.53, 2.21], [3.5, 2.2, 6.55], [13.62, 3.62, 11.37], [0.64, 1.0, 7.64]]}}, "density": {"method": "The volume that VASP's r²SCAN+rVV10 gave after the learned potential's quench.", "known_error": "It was about 4% under the measured density in 32 chalcogenide glasses and films.", "g_per_cm3": 4.71}, "thermal_conductivity": {"method": "Calculated by the harmonic theory of Allen and Feldman, in r²SCAN+rVV10 without spin, by our plane-wave PAW DFT code. That relaxed the cell's atoms again at its volume, to 0.003 eV/Å, and found its force constants by perturbation theory, at 300 eV and Γ. They were interpolated to 4×4×4 wavevectors. The long-ranged forces of the Born charges are left out in this cell, where the filled and empty levels at that k-point, which may be a defect's, lie within 0.5 eV, and the levels there are smeared by 0.05 eV. A mode's diffusivity sums its couplings to the others by the heat flux, and we gave that sum's delta function a Gaussian's standard deviation of 0.44 meV, which is four spacings of the lower half of the modes. The modes have Bose–Einstein statistics, and the structure is frozen at every temperature. Anharmonicity, the long free paths of sound waves, any electrons' heat and a film's interfaces are left out.", "known_error": "It usually reads low, and it failed its check on changes. For about 35 chalcogenide glasses and films at room temperature, it gave a median of about 0.75 of the measured value, and 0.6 to 1.15 for eight in ten. Most bulk selenides read about 0.7, as did Ge₂Sb₂Te₅, the best-measured film, while one laboratory's films and two Te-rich glasses mostly read high. It followed the changes among bulk Ge–Ga–Se glasses, but among like tellurides it did worse than assuming none. Other temperatures are unchecked, and many such glasses soften or crystallise below 600 K.", "at_300_k_w_per_m_k": 0.183, "along_x_y_and_z_at_300_k_w_per_m_k": [0.178, 0.201, 0.17], "by_temperature_w_per_m_k": {"100 K": 0.163, "150 K": 0.174, "200 K": 0.179, "250 K": 0.182, "300 K": 0.183, "400 K": 0.185, "500 K": 0.185, "600 K": 0.186}}, "run_times": ["r²SCAN+rVV10 relaxation, perturbation theory and Allen–Feldman sums in our DFT code (100 atoms): 869 s on 16 vCPUs (AMD EPYC)."]}